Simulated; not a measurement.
{"formula": "Li2SrCoO4", "space_group": "I-42m", "property": "electric field gradients and quadrupole couplings", "method": {"name": "r²SCAN+U (U = 2.3 eV on Co)", "program": "dft", "known_error": "In our tests on 74 crystals, none a known magnet or with a U, 83 quadrupole couplings lay typically 10% from the measured ones, but small ones can be far off, and in four salts with nearly degenerate d orbitals Fe's Mössbauer splittings were mostly 1.6 to 3 times too large."}, "notes": ["The gradients are for atoms at rest. Vzz is the tensor's principal value of largest size. A coupling is the size of eQVzz/h, for the isotope's tabulated quadrupole moment Q (Stone, IAEA, INDC(NDS)-0833, 2021).", "The gradients are those of the magnetic state, whose order, uneven filling of the orbitals or slight distortion can give a site a gradient or an asymmetry that the structure's symmetry forbids. Where it makes a site's atoms differ, the largest is given. An NQR line leaves out the hyperfine field of that order, which would split it.", "The remaining notes are on the crystal's structure and ground state.", "In our tests on oxides, the gap in r²SCAN with a U missed measured ones by 0.5 eV on average, and was about as often too wide as too narrow.", "r²SCAN+U can choose the wrong magnetic order, or give one to a crystal that really has none."], "values": {"sites": {"Li": {"Vzz_1e21_V_per_m2": 0.32, "asymmetry": 0.0, "isotope": "7Li", "quadrupole_coupling_size_MHz": 0.31, "highest_NQR_line_MHz": 0.155}, "Sr": {"Vzz_1e21_V_per_m2": -0.77, "asymmetry": 0.0, "isotope": "87Sr", "quadrupole_coupling_size_MHz": 5.65, "highest_NQR_line_MHz": 0.942}, "Co": {"Vzz_1e21_V_per_m2": -0.99, "asymmetry": 0.0, "Vzz_axis": "along c", "isotope": "59Co", "quadrupole_coupling_size_MHz": 10.1, "highest_NQR_line_MHz": 2.16}, "O": {"Vzz_1e21_V_per_m2": 3.8, "asymmetry": 0.05, "isotope": "17O", "quadrupole_coupling_size_MHz": 2.35, "highest_NQR_line_MHz": 0.706}}}, "structure": {"cell": {"a": 5.287, "c": 6.725}, "sites": [["Li", "4d", 0, 0.5, 0.25], ["Sr", "2a", 0, 0, 0], ["Co", "2b", 0, 0, 0.5], ["O", "8i", 0.1958, 0.1958, 0.3442]], "relaxed_in": "r²SCAN+U (U = 2.3 eV on Co)", "starting_structure": "a calculated one from the Alexandria database"}, "ground_state": {"method": "r²SCAN+U", "program": "dft", "energy_above_hull_meV_per_atom": 38, "magnetic_order": "ferromagnetic"}, "notes_on_the_results": {"notes": ["By Löwdin's projections, Co's d orbitals hold 6.84 electrons, and dxy + dx²−y² − (dxz + dyz)/2 − dz² is −0.02, with z along the axis of Vzz. These counts move charge from anions to cations, so they compare only between sites with like neighbours, and to about 0.03 electron. A positive imbalance makes Vzz more positive, but uneven p orbitals, which aren't counted, often outweigh it."]}, "run_times": {"this_property": ["r²SCAN+U single point with electric field gradients (8 atoms, 8×8×8 k-mesh, spin-polarised): 45 s on 4 vCPUs (Intel Xeon).", "r²SCAN+U single point (8 atoms, 8×8×8 k-mesh, spin-polarised): 39 s on 4 vCPUs (Intel Xeon).", "Together these used 5.6 vCPU-minutes."]}}